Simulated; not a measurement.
{"formula": "Ni2NbGa", "space_group": "Fm-3m", "property": "relaxed structure and ground state", "method": {"name": "r²SCAN0", "program": "dft", "in_general": "The crystal is relaxed with density functional theory in a plane-wave PAW code, using r²SCAN0, a hybrid of r²SCAN with a quarter of exact exchange, with spin. DFT starts from a learned potential's guess (PET-MAD or PET-OMat) where that lies near the starting structure, and from the starting structure too where the guess goes far. A few collinear magnetic orders are tried wherever a moment survives, and the relaxation keeps the starting symmetry unless such an order lowers it. All this is at 0 K, for perfectly ordered crystals, without zero-point energy, spin–orbit coupling, a Hubbard U or long-range dispersion forces. Here r²SCAN relaxes each crystal first and searches its magnetic orders. r²SCAN0 then relaxes it again on a coarser k-mesh, and its energy is corrected to the usual mesh by the change that r²SCAN shows between the two. In HSE06, where we tested it, that leaves an error of about 2 meV per atom in an insulator, and up to 20 in a metal. Where both functionals give a crystal no moments and a gap of over 0.15 eV, and r²SCAN shows that the coarser mesh displaces its structure, that is corrected in the same way.", "caveats": ["Elemental Ni's magnetic order and energy are in doubt, since its d orbitals have several states. In our tests in HSE06, a ferromagnet of lower symmetry lay 0.05 eV per atom below the cubic one that was compared."]}, "notes": ["r²SCAN0 began from r²SCAN's result, and ran on a coarser k-mesh. Its energy is corrected to the usual mesh by the change that r²SCAN shows between the two, which in a metal leaves it uncertain by 5 to 20 meV per atom.", "Elemental Ni's magnetic order and energy are in doubt, since its d orbitals have several states. In our tests in HSE06, a ferromagnet of lower symmetry lay 0.05 eV per atom below the cubic one that was compared."], "structure": {"cell": {"a": 5.897}, "sites": [["Ni", "8c", 0.25, 0.25, 0.25], ["Nb", "4a", 0, 0, 0], ["Ga", "4b", 0.5, 0.5, 0.5]], "relaxed_in": "r²SCAN0", "starting_structure": "a calculated one from the Materials Project", "before_relaxation": {"space_group": "Fm-3m", "cell": {"a": 5.947}, "sites": [["Ni", "8c", 0.25, 0.25, 0.25], ["Nb", "4a", 0, 0, 0], ["Ga", "4b", 0.5, 0.5, 0.5]]}}, "values": {"volume_Å3_per_atom": 12.82, "density_g_per_cm3": 9.07, "formation_energy_eV_per_atom": -0.328, "band_gap_eV": 0.0, "magnetic_order": "none"}, "notes_on_the_results": {"notes": ["Relaxed Ni₂NbGa: space group Fm-3m, 4 atoms in the primitive cell, 12.82 Å³ per atom, 9.07 g/cm³", "Neighbours: Ni has 4 Nb at 2.55 Å, 4 Ga at 2.55 Å and 6 Ni at 2.95 Å. Nb has 8 Ni at 2.55 Å and 6 Ga at 2.95 Å. Ga has 8 Ni at 2.55 Å and 6 Nb at 2.95 Å.", "Formation energy: −0.328 eV per atom, from fcc Ni (space group Fm-3m, antiferromagnetic in the lowest state that our search found in r²SCAN0, unlike the real metal), bcc Nb (space group Im-3m) and α-Ga (space group Cmce).", "Magnetism: no moments. No lower state with moments came from a search in r²SCAN, or from a start with high spins in r²SCAN0.", "r²SCAN had relaxed the crystal to 13.06 Å³ per atom.", "Band gap (r²SCAN0): none, so it is a metal."]}, "run_times": {"this_calculation": ["r²SCAN single point, 13 runs: from 2 s (4 atoms, 864 k-points, light settings) to 15 s (8 atoms, 432 k-points, spin-polarised, light settings) on 4 vCPUs, summing to 1.7 min.", "r²SCAN relaxation, 2 runs (4 atoms): 9 s (9×9×9 k-mesh, 5 steps) and 27 s (16×16×16 k-mesh, 4 steps) on 4 vCPUs.", "r²SCAN0 single point, 3 runs (4 atoms, 432 k-points): from 21 s to 71 s (spin-polarised) on 16 vCPUs (AMD EPYC), summing to 2.7 min.", "r²SCAN0 relaxation (4 atoms, 432 k-points, 4 steps): 69 s on 16 vCPUs (Intel Xeon).", "Together these used 71 vCPU-minutes."]}}